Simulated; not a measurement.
{"material": "amorphous SiO₂/largely crystalline HfO₂ with an oxide layer of V", "family": "dipole layers between amorphous silica and largely crystalline hafnia", "design": {"dopant": "V", "codopant": null, "share": 50}, "added_cations_1e14_per_cm2": {"V": 7.26}, "method": "Learned potentials made this structure. NEP89 quenched the two films, and PET-MAD relaxed them, and then, with every mass set to 25 u, melted the middle of the stack at 5000 K, held it at 3200 K for 4.5 ps, cooled it to 1400 K in 9 ps and then to 100 K, and relaxed it. r²SCAN at 500 eV (PAW, Γ point, dipole correction) then relaxed it for up to 12 steps, towards 0.12 eV/Å. Atoms tagged 0 stayed where the potentials put them, and those tagged 2 moved as one body. The undoped stacks' and crystalline oxides' values were calculated beforehand in the DFT code, with the same PAW files. A threshold shift is the vacuum step of a blank, which is the same stack with a layer of HfO₂, less this stack's.", "check_against_measurements": "This method missed its check: for six elements, differences between mean shifts were 0.32 V off, where 0.25 was allowed and predicting no change gives 0.44. That supports a large change's direction, and not its size. The other quantities are unchecked. No measured shift was compared for V.", "limits": "There is no silicon channel, gate metal or fixed charge, and the layer was put at the interface by hand. The potentials have no explicit long-range electrostatics. PET-MAD's energies favour large dipoles more than r²SCAN's do, so it probably exaggerates differences between layers. The slab's free faces can set its gap. The melt's height is fixed by an assumed volume for each oxide, which the added thickness mostly repeats.", "note": "This is one small glass. Its step scatters from glass to glass by 0.6 to 1.2 V, depending on the layer, so only the mean of many is a prediction. A state's shares are as the DFT code divides it among the atoms, and another division would give other shares.", "zero_of_the_shifts": "The blank only adds HfO₂ to HfO₂, which should shift nothing, yet its vacuum step lies 0.26 ± 0.05 V from that of the stack with no layer, for an unknown cause. So the zero of these shifts is unsure by about that much, and those from the blank were mostly more negative than the measured ones.", "threshold_shift_of_all_cells_V": {"mean": -0.254, "standard_error": 0.067, "cells": 125, "mean_from_the_stack_with_no_layer": 0.003}, "r2SCAN": {"vacuum_step_hafnia_less_silica_eV": -1.239, "slab_gap_eV": 1.902, "highest_filled_state_shares": {"Si": 0.0, "O": 0.94, "Hf": 0.05, "V": 0.01}, "lowest_empty_state_shares": {"Si": 0.0, "O": 0.24, "Hf": 0.02, "V": 0.74}, "threshold_shift_V": 0.618, "largest_force_left_eV_per_angstrom": 0.556, "dopants": {"V": {"effective_coordination_number": 3.82, "oxygen_bond_angstrom": 1.717, "share_of_its_oxygens_on_Si": 0.35, "share_of_its_oxygens_on_Hf": 0.42}}, "Si_O_Si_bridges": 42, "oxygens_on_one_Si": 12, "O_O_bonds": 0}, "structure_from_the_learned_potentials": {"cell_angstrom": [10.5, 10.5, 30.0], "elements": "Si O O Si Si O O O O Si O O O Si O Si O Si O O O O Si O Si Si Si Si O O Si O O O Si Si Si Si O O O O Si O O O Si O O O O O O O O Si O O O O O O O O O Si O Si O Si O Si O O O Hf O O Hf O Hf Hf Hf O O Hf Hf O Hf O O O Hf O Hf O O O O O Hf Hf O O Hf O Hf O O O O O O Hf Hf O O Hf O O O O O Hf O Hf O O O Hf O Hf O O O Hf Hf O O Hf O O O O V O O O O O O V O O V V O O V V O O O O O O O O V V O O", "tags": "0111101011101010110111000111001100110100100001010011111111011110001000012122112121212112222112111121222122111121111221221211222222122112121121211111111111111111111111111111", "positions_angstrom": [[6.169, 8.598, 8.487], [0.285, 10.316, 11.922], [9.637, 3.241, 9.582], [9.272, 0.347, 11.651], [9.564, 3.661, 16.14], [3.147, 6.063, 6.728], [0.791, 3.201, 11.479], [7.966, 6.501, 5.984], [5.481, 7.915, 9.805], [6.616, 9.355, 12.699], [5.906, 0.766, 16.673], [3.481, 0.656, 8.148], [4.906, 4.941, 13.617], [1.668, 5.991, 7.418], [6.192, 7.846, 12.292], [1.436, 3.488, 6.119], [2.143, 7.375, 16.878], [1.477, 0.321, 12.929], [7.749, 8.847, 8.678], [2.404, 1.503, 12.214], [5.114, 1.21, 10.108], [2.009, 7.47, 11.313], [9.06, 3.06, 6.464], [9.16, 4.525, 7.109], [2.323, 1.757, 8.335], [10.169, 4.125, 10.829], [4.654, 4.404, 12.102], [0.943, 6.982, 10.195], [2.502, 4.258, 5.106], [5.231, 5.897, 5.328], [8.709, 7.729, 9.458], [1.86, 4.813, 17.369], [0.892, 1.212, 8.857], [1.892, 6.64, 8.898], [6.192, 6.967, 10.938], [8.791, 4.8, 13.516], [6.396, 6.218, 6.472], [2.211, 7.929, 12.856], [6.425, 4.864, 7.409], [9.197, 1.808, 7.498], [6.499, 9.378, 14.319], [5.918, 7.503, 7.328], [6.14, 3.351, 6.832], [2.119, 2.193, 6.783], [5.834, 2.175, 7.902], [2.74, 2.668, 9.661], [3.899, 4.96, 5.755], [2.428, 9.506, 12.998], [10.445, 3.09, 5.524], [4.702, 3.563, 6.083], [3.086, 4.267, 11.686], [5.508, 10.435, 12.182], [0.264, 5.555, 10.444], [9.111, 4.479, 11.984], [5.482, 5.5, 11.173], [5.638, 1.435, 11.584], [4.957, 2.809, 12.096], [9.147, 0.712, 10.055], [7.493, 2.953, 5.95], [9.851, 4.274, 14.653], [7.757, 6.867, 10.468], [10.185, 8.075, 10.116], [8.712, 1.115, 14.992], [9.209, 6.753, 8.316], [0.376, 6.528, 6.497], [5.028, 0.92, 8.566], [8.094, 9.754, 12.066], [9.854, 1.72, 8.98], [5.696, 10.062, 8.066], [9.309, 6.097, 6.867], [1.32, 4.409, 7.479], [2.337, 2.857, 11.26], [7.386, 10.178, 23.076], [5.489, 8.911, 21.128], [2.132, 2.442, 24.842], [5.637, 3.813, 23.367], [5.882, 0.886, 21.315], [7.811, 3.372, 19.028], [3.888, 6.397, 24.47], [2.168, 8.774, 21.205], [2.136, 3.812, 23.369], [2.088, 10.115, 19.608], [9.136, 9.064, 23.369], [2.19, 1.016, 21.048], [5.639, 5.252, 24.893], [7.428, 2.368, 20.785], [9.139, 4.832, 19.342], [7.385, 7.652, 22.885], [0.388, 6.399, 24.47], [0.383, 7.651, 22.885], [9.136, 7.693, 24.843], [5.674, 6.449, 20.914], [0.38, 7.481, 20.783], [5.638, 0.002, 24.892], [2.263, 4.58, 19.49], [4.256, 0.351, 19.514], [8.024, 3.223, 16.273], [9.079, 1.058, 20.785], [2.133, 7.692, 24.845], [9.278, 1.606, 12.698], [2.135, 9.063, 23.371], [7.388, 6.398, 24.469], [3.881, 7.651, 22.886], [6.416, 1.453, 14.177], [0.386, 1.149, 24.467], [0.386, 10.176, 23.079], [0.399, 2.186, 20.778], [2.662, 5.165, 14.987], [7.48, 3.844, 13.74], [4.92, 6.207, 16.261], [0.382, 2.4, 22.883], [4.064, 0.5, 14.656], [0.381, 3.695, 19.445], [6.798, 2.336, 17.481], [7.378, 7.426, 20.643], [9.136, 0.002, 24.893], [3.88, 2.4, 22.884], [5.554, 5.582, 18.036], [0.388, 4.928, 23.08], [2.137, 0.001, 24.893], [2.199, 3.522, 21.291], [5.634, 2.443, 24.838], [9.149, 6.3, 20.768], [3.866, 7.248, 20.748], [2.139, 5.25, 24.894], [3.887, 1.149, 24.468], [9.133, 2.443, 24.839], [3.886, 4.927, 23.079], [5.634, 7.693, 24.841], [9.136, 3.814, 23.367], [7.018, 1.018, 19.14], [7.387, 1.15, 24.466], [3.886, 10.176, 23.079], [9.073, 3.617, 21.224], [3.48, 7.289, 13.652], [5.636, 9.064, 23.368], [3.931, 2.165, 20.805], [7.382, 2.403, 22.882], [3.412, 3.034, 19.155], [9.266, 10.127, 19.329], [9.137, 5.252, 24.893], [7.377, 6.138, 18.861], [7.387, 4.929, 23.077], [9.178, 8.812, 21.169], [10.081, 0.727, 15.76], [0.002, 2.343, 16.388], [3.592, 8.42, 19.001], [2.34, 10.066, 17.476], [0.838, 7.384, 13.567], [5.63, 3.376, 21.171], [0.405, 8.863, 19.306], [5.827, 10.304, 20.022], [7.286, 9.094, 19.409], [4.546, 8.961, 16.289], [4.0, 5.952, 14.723], [0.856, 6.112, 17.248], [7.186, 1.879, 11.722], [9.418, 8.989, 14.649], [9.865, 7.47, 14.475], [5.356, 10.37, 15.298], [0.43, 6.301, 18.905], [10.258, 6.91, 16.05], [8.603, 6.395, 13.757], [3.92, 5.816, 19.123], [0.496, 0.842, 19.249], [9.509, 10.43, 17.239], [0.864, 0.548, 14.457], [9.759, 4.803, 17.288], [3.216, 8.672, 17.297], [7.704, 2.123, 13.433], [5.497, 3.738, 17.601], [2.092, 6.214, 20.868]]}, "structure_after_r2SCAN": {"cell_angstrom": [10.5, 10.5, 30.0], "elements": "Si O O Si Si O O O O Si O O O Si O Si O Si O O O O Si O Si Si Si Si O O Si O O O Si Si Si Si O O O O Si O O O Si O O O O O O O O Si O O O O O O O O O Si O Si O Si O Si O O O Hf O O Hf O Hf Hf Hf O O Hf Hf O Hf O O O Hf O Hf O O O O O Hf Hf O O Hf O Hf O O O O O O Hf Hf O O Hf O O O O O Hf O Hf O O O Hf O Hf O O O Hf Hf O O Hf O O O O V O O O O O O V O O V V O O V V O O O O O O O O V V O O", "tags": "0111101011101010110111000111001100110100100001010011111111011110001000012122112121212112222112111121222122111121111221221211222222122112121121211111111111111111111111111111", "positions_angstrom": [[6.169, 8.598, 8.487], [0.51, 10.467, 11.893], [9.707, 3.251, 9.601], [9.472, 0.376, 11.634], [10.128, 3.977, 16.057], [3.147, 6.063, 6.728], [0.943, 3.339, 11.458], [7.966, 6.501, 5.984], [5.534, 7.932, 9.842], [6.856, 9.51, 12.704], [6.404, 1.337, 16.5], [3.481, 0.656, 8.148], [4.78, 4.951, 13.738], [1.668, 5.991, 7.418], [6.358, 8.019, 12.323], [1.436, 3.488, 6.119], [2.438, 8.0, 16.776], [1.776, 0.462, 12.822], [7.749, 8.847, 8.678], [2.633, 1.648, 12.07], [5.038, 1.297, 10.109], [2.095, 7.581, 11.202], [9.06, 3.06, 6.464], [9.16, 4.525, 7.109], [2.323, 1.757, 8.335], [10.249, 4.17, 10.82], [4.76, 4.488, 12.182], [0.968, 7.055, 10.176], [2.502, 4.258, 5.106], [5.231, 5.897, 5.328], [8.746, 7.765, 9.443], [2.458, 5.433, 17.479], [0.892, 1.212, 8.857], [1.892, 6.64, 8.898], [6.298, 7.074, 11.017], [9.002, 5.023, 13.519], [6.396, 6.218, 6.472], [2.45, 8.112, 12.687], [6.425, 4.864, 7.409], [9.197, 1.808, 7.498], [6.787, 9.612, 14.314], [5.918, 7.503, 7.328], [6.14, 3.351, 6.832], [2.119, 2.193, 6.783], [5.834, 2.175, 7.902], [2.757, 2.78, 9.54], [3.899, 4.96, 5.755], [2.764, 9.678, 12.752], [10.445, 3.09, 5.524], [4.702, 3.563, 6.083], [3.28, 4.343, 11.545], [5.833, 10.623, 12.113], [0.229, 5.666, 10.522], [9.176, 4.39, 12.021], [5.636, 5.611, 11.349], [5.774, 1.603, 11.482], [5.157, 2.91, 12.224], [9.201, 0.696, 10.053], [7.493, 2.953, 5.95], [10.197, 4.574, 14.535], [7.842, 6.925, 10.507], [10.23, 8.159, 10.052], [9.274, 1.337, 15.071], [9.209, 6.753, 8.316], [0.376, 6.528, 6.497], [5.028, 0.92, 8.566], [8.337, 9.786, 12.052], [9.854, 1.72, 8.98], [5.696, 10.062, 8.066], [9.309, 6.097, 6.867], [1.32, 4.409, 7.479], [2.465, 2.984, 11.144], [8.005, 10.668, 23.029], [6.066, 9.396, 21.066], [2.751, 2.932, 24.794], [6.255, 4.304, 23.319], [6.483, 1.37, 21.305], [8.322, 3.937, 18.975], [4.507, 6.887, 24.422], [2.807, 9.262, 21.185], [2.755, 4.302, 23.322], [2.697, 10.625, 19.604], [9.754, 9.554, 23.322], [2.793, 1.523, 21.029], [6.258, 5.742, 24.845], [8.018, 2.893, 20.727], [9.729, 5.32, 19.257], [8.003, 8.142, 22.838], [1.007, 6.889, 24.422], [1.002, 8.141, 22.837], [9.755, 8.183, 24.795], [6.27, 6.95, 20.969], [0.955, 7.954, 20.73], [6.256, 0.492, 24.845], [2.981, 5.04, 19.433], [4.846, 0.796, 19.482], [8.624, 3.481, 16.293], [9.649, 1.581, 20.69], [2.752, 8.182, 24.797], [9.378, 1.723, 12.572], [2.754, 9.553, 23.323], [8.007, 6.888, 24.421], [4.5, 8.141, 22.838], [6.999, 1.64, 13.905], [1.005, 1.639, 24.42], [1.005, 10.666, 23.031], [0.99, 2.716, 20.723], [2.622, 5.844, 15.078], [7.656, 4.161, 13.825], [5.105, 6.699, 16.055], [1.001, 2.89, 22.835], [4.53, 0.869, 14.579], [1.022, 4.281, 19.444], [7.237, 2.883, 17.446], [7.946, 7.907, 20.58], [9.755, 0.492, 24.845], [4.498, 2.89, 22.836], [6.089, 6.241, 17.79], [1.006, 5.418, 23.032], [2.756, 0.491, 24.846], [2.854, 4.008, 21.236], [6.252, 2.933, 24.791], [9.714, 6.779, 20.702], [4.469, 7.748, 20.719], [2.758, 5.74, 24.847], [4.505, 1.639, 24.42], [9.752, 2.933, 24.791], [4.505, 5.417, 23.032], [6.252, 8.183, 24.793], [9.755, 4.304, 23.319], [7.474, 1.593, 19.074], [8.006, 1.64, 24.418], [4.504, 10.666, 23.032], [9.68, 4.115, 21.156], [3.764, 7.44, 13.381], [6.254, 9.554, 23.321], [4.556, 2.623, 20.784], [8.0, 2.893, 22.835], [4.147, 3.497, 19.102], [9.908, 10.6, 19.293], [9.756, 5.742, 24.845], [7.875, 6.724, 18.757], [8.006, 5.419, 23.029], [9.789, 9.288, 21.123], [10.654, 1.057, 15.757], [0.641, 2.714, 16.236], [4.051, 8.87, 18.926], [2.866, 10.628, 17.451], [1.126, 7.689, 13.523], [6.234, 3.87, 21.158], [1.055, 9.371, 19.312], [6.432, 10.809, 19.994], [7.88, 9.665, 19.404], [5.049, 9.432, 16.352], [4.092, 6.258, 14.663], [1.318, 6.604, 17.14], [7.272, 2.244, 11.32], [9.605, 9.206, 14.507], [10.128, 7.716, 14.393], [5.809, 10.77, 15.281], [0.746, 6.929, 18.708], [10.554, 7.254, 15.987], [8.892, 6.628, 13.606], [4.628, 6.319, 19.081], [1.108, 1.366, 19.225], [10.144, 10.754, 17.265], [1.316, 0.704, 14.368], [10.379, 5.121, 17.192], [3.632, 9.178, 17.259], [7.894, 2.573, 12.956], [6.081, 4.42, 17.364], [2.67, 6.714, 20.712]]}, "run_times": ["melt and quench of 2 cells with the learned potential PET-MAD, 64 runs (172 atoms): 2,081 to 5,936 s each on 4 vCPUs (AMD EPYC, Intel Xeon).", "r²SCAN relaxation, 128 runs (172 atoms): 104 to 733 s each on 16 vCPUs (AMD EPYC, Intel Xeon).", "HSE06 single point, 4 runs (172 atoms): 557 to 805 s each on 16 vCPUs (AMD EPYC)."]}